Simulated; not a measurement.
{"formula": "TbCu4Ag", "space_group": "F-43m", "property": "surface energy and work function", "of": {"face": "(1 1 0)", "termination": "half a plane of Cu, with TbCu2Ag at 1.26 Å beneath it as cut"}, "method": {"name": "r²SCAN on a slab", "program": "our DFT code", "known_error": "In our r²SCAN tests, work functions were 0.2 eV too low on average and up to 0.7 (37 faces of 16 crystals), and five elements' mean surface energies within 21% of measurement; compounds' are untested."}, "notes": ["The surface stress is rough: in our test on one face of a metal, it went from 0.8 to 1.9 N/m with the mesh and the thickness.", "The cut leaves half of one plane on each side, and a face that ends in a whole plane can have very different values.", "The cut breaks 22.6 Cu–Ag (2.93 Å), 16.9 Cu–Cu (2.48 Å), 16.9 Tb–Cu (2.94 Å) and 5.6 Tb–Ag (3.07 Å) bonds per nm², for the two new faces together.", "The slab is bare and stoichiometric. A learned potential (PET-OMat) chose its cut and starting positions, from which r²SCAN relaxed it. A reconstruction may have been missed, and no other thickness was tried.", "The remaining notes are on the crystal's structure and ground state.", "Tb is calculated as trivalent, with its 4f electrons held in the core, so their moment and levels are left out. Its PAW file is pslibrary's, regenerated with an added f projector that was set by agreement with VASP."], "values": {"surface_energy_J_per_m2": 1.64, "work_function_eV": 4.14, "tensile_surface_stress_averaged_over_directions_N_per_m": 1.0, "outer_atoms_move_out_from_slab_middle_A": {"Cu": -0.18}}, "structure": {"cell": {"a": 7.083}, "sites": [["Tb", "4a", 0, 0, 0], ["Cu", "16e", 0.6238, 0.6238, 0.6238], ["Ag", "4c", 0.25, 0.25, 0.25]], "relaxed_in": "r²SCAN", "starting_structure": "a calculated one from the Materials Project", "slab": {"atoms": 30, "thickness_A": 12.5, "surface_cell": {"a": 5.01, "b": 7.08, "gamma": 90.0}}}, "ground_state": {"method": "r²SCAN", "program": "our DFT code", "energy_above_hull_meV_per_atom": 0, "magnetic_order_without_4f_moments": "none"}, "notes_on_the_results": {"notes": ["Another cut of this face gives 1.63 J/m², as the mean of its two sides."]}, "run_times": {"this_property": ["The learned potential PET-OMat, first guess at the structure, which DFT may not use (6 atoms): 9 s on 4 vCPUs (Intel Xeon).", "The learned potential PET-OMat, screening and relaxations of candidate slabs, 3 runs (at most 112 atoms): from 34 s (1 face) to 2.2 min (7 faces) on 16 vCPUs, summing to 3.5 min.", "Our DFT code, r²SCAN relaxation in a fixed cell, 7 runs (cell with vacuum, 4 steps): from 27 s (24 atoms, 64 k-points) to 2.4 min (48 atoms, 32 k-points) on 16 vCPUs (Intel Xeon), summing to 9.4 min.", "Our DFT code, r²SCAN single point, 9 runs: from 29 s (24 atoms, 121 k-points, cell with vacuum) to 3.1 min (48 atoms, 66 k-points, cell with vacuum) on 16 vCPUs (Intel Xeon), summing to 13 min.", "Our DFT code, r²SCAN single point, 3 runs (6 atoms): from 88 s (2,299 k-points) to 2.8 min (1,936 k-points) on 4 vCPUs (Intel Xeon), summing to 7.0 min.", "Together these used 7.5 vCPU-hours.", "These runs were for 7 cuts of its faces together."]}}